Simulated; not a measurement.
{"formula": "Ba2BiSbO6", "space_group": "R-3", "property": "Seebeck coefficient against doping and temperature", "of": {"carriers": "electrons"}, "method": {"name": "Boltzmann equation at a constant relaxation time, on r²SCAN's bands with spin–orbit coupling", "program": "The DFT code and BoltzTraP2 26.3.1", "known_error": "In our only tests with gaps over 1 eV in r²SCAN, on three oxides and TiCoSb, whose gaps reach 2.2 eV, it fell short of all 14 measured coefficients, typically by a third."}, "notes": ["BoltzTraP2 interpolated the bands from 478 k-points that symmetry leaves distinct, and misses further points near the edges by about 1 meV.", "Each mass is that of one parabolic band with as many electrons and the same conductivity or Seebeck coefficient.", "The values without an axis are for grains of all orientations side by side.", "While one sign of carrier conducts, the coefficient depends on how the relaxation time changes with energy, and not on its length. The second set of values has scattering in proportion to the density of states, which in doped crystals missed measurements by more, nearly always falling short, and sometimes had the wrong sign.", "Doping only moves the Fermi level in the static crystal's bands, which is crude at 10²¹ per cm³. Phonon drag and polarons are left out, and whether the crystal can be so doped or so heated isn't calculated.", "The remaining notes are on the crystal's structure and ground state.", "With spin–orbit coupling a gap in r²SCAN is usually too narrow, so it needn't be nearer the real one than the gap without."], "structure": {"cell": {"a": 6.08, "c": 14.73}, "sites": [["Ba", "6c", 0, 0, 0.251], ["Bi", "3a", 0, 0, 0], ["Sb", "3b", 0, 0, 0.5], ["O", "18f", 0.027, 0.4679, 0.2448]], "relaxed_in": "r²SCAN", "starting_structure": "a measured one from the Crystallography Open Database"}, "values": {"net_doping_per_cm3": [1e+18, 1e+19, 1e+20, 1e+21], "seebeck_coefficient_microvolt_per_K": {"300 K": [-475, -280, -117, -41], "600 K": [-582, -385, -202, -77], "900 K": [-648, -451, -261, -106]}, "seebeck_coefficient_with_scattering_by_density_of_states_microvolt_per_K": {"300 K": [-418, -226, -66, -6], "600 K": [-508, -311, -129, -18], "900 K": [-565, -368, -179, -39]}, "seebeck_coefficient_by_axis_microvolt_per_K": {"a": {"300 K": [-475, -281, -118, -42], "600 K": [-584, -387, -205, -78], "900 K": [-651, -453, -263, -107]}, "c": {"300 K": [-474, -280, -115, -38], "600 K": [-579, -382, -199, -73], "900 K": [-644, -446, -256, -103]}}, "conductivity_over_relaxation_time_1e18_per_ohm_m_s": {"300 K": [0.068, 0.68, 6.5, 51], "600 K": [0.063, 0.63, 6.1, 48], "900 K": [0.057, 0.57, 5.5, 44]}, "conductivity_over_relaxation_time_by_axis_1e18_per_ohm_m_s": {"a": {"300 K": [0.066, 0.66, 6.3, 51], "600 K": [0.062, 0.62, 6.0, 48], "900 K": [0.056, 0.56, 5.4, 44]}, "c": {"300 K": [0.072, 0.72, 6.9, 50], "600 K": [0.066, 0.66, 6.3, 47], "900 K": [0.058, 0.58, 5.6, 43]}}, "fermi_level_above_the_conduction_band_bottom_eV": {"300 K": [-0.08, -0.01, 0.08, 0.3], "600 K": [-0.22, -0.09, 0.05, 0.28], "900 K": [-0.38, -0.2, -0.01, 0.26]}, "conductivity_mass_in_electron_masses": {"300 K": [0.41, 0.42, 0.43, 0.56], "600 K": [0.45, 0.45, 0.46, 0.59], "900 K": [0.5, 0.5, 0.51, 0.64]}, "seebeck_mass_in_electron_masses": {"300 K": [0.86, 0.87, 0.94, 1.4], "600 K": [0.99, 1.0, 1.1, 1.3], "900 K": [1.1, 1.1, 1.1, 1.3]}, "highest_power_factor_over_relaxation_time_1e10_W_per_m_K2_s": {"300 K": 9.5, "600 K": 31, "900 K": 53}, "doping_at_that_power_factor_per_cm3": {"300 K": 4e+20, "600 K": 5e+20, "900 K": 5e+20}, "seebeck_coefficient_at_that_power_factor_microvolt_per_K": {"300 K": -64, "600 K": -111, "900 K": -142}, "with_a_coefficient_of_at_least_100_microvolt_per_K": {"highest_power_factor_over_relaxation_time_1e10_W_per_m_K2_s": {"300 K": 9.1}, "doping_at_that_power_factor_per_cm3": {"300 K": 1e+20}, "seebeck_coefficient_at_that_power_factor_microvolt_per_K": {"300 K": -100}}, "gap_of_these_bands_eV": 2.07}, "ground_state": {"method": "r²SCAN", "program": "dft", "energy_above_hull_meV_per_atom": 0, "magnetic_order": "none"}, "notes_on_the_results": {"notes": ["The bands have a gap of 2.07 eV, against a gap of 2.34 eV without spin–orbit coupling.", "Within 0.3 eV of their bottom, the conduction bands have minima at the zone-boundary point k = (0.5, 0, 0.5) (3 valleys), at the zone-boundary point k = (0, 0, 1.5) (one valley, 0.10 eV higher) and at Γ (one valley, 0.18 eV higher). Here k is in the reciprocal axes of the conventional cell. Valleys with a barrier of under 15 meV between them count as one.", "The highest power factor is sought among the dopings of 10¹⁷ to 10²¹ per cm³ that give the coefficient the carriers' own sign, and leave the Fermi level within 0.5 eV of the gap. At 300 K its coefficient is under 100 μV/K in size, so the carriers' own conduction of heat would leave a poor thermoelectric.", "The remaining notes are on the crystal's structure and ground state.", "Without spin–orbit coupling, a wide gap in r²SCAN of an oxide of Bi is typically within about 10% of the measured edge of absorption."]}, "run_times": {"this_property": ["r²SCAN+SOC single point with band energies, 3 runs (10 atoms, 4×4×4 k-mesh): from 10 s (bands at 40 k-points) to 31 s (bands at 214 k-points) on 16 vCPUs (AMD EPYC), summing to 70 s.", "BoltzTraP2, band interpolation and Boltzmann transport (10 atoms, 2 bands, 478 irreducible k-points): 4 s on 4 vCPUs (AMD EPYC).", "BoltzTraP2, band interpolation and search for valleys (10 atoms, 2 bands, 478 irreducible k-points): 5 s on 4 vCPUs (Intel Xeon).", "Together these used 19 vCPU-minutes."]}}